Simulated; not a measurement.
{"formula": "CuInHfTe3", "space_group": "P2_1/m", "property": "orbital make-up of the electronic states", "method": {"name": "r²SCAN+rVV10, with Löwdin's projections of the states", "program": "our DFT code", "known_error": "In our tests on 61 crystals, our DFT code and VASP agreed within 0.05 eV on a centre and 1 point on a share nine times in ten, but another choice of orbitals often changes a share by 10 to 60% of itself, and typically moves a centre by 0.1 eV, or by 0.3 for an early metal's d and 0.7 for a metal's p."}, "notes": ["Our DFT code projects the states on free atoms' orbitals, made orthogonal by Löwdin's method, and our own script averages over energy, so counts and shares are approximate.", "A shell's centre is the mean energy of the middle 80% of its filled states, over all its element's atoms, and its marks are the means around their 10% and 90% points. Its count includes its share of the bonds, so a formally empty shell has one too.", "The shares of the highest filled and the lowest empty state are means over any states that are degenerate with them. Those within 0.3 eV can differ, since a flatter band nearby can outweigh that state.", "The rest of the states lies in shells that aren't named, such as most elements' outer s, or in no orbital, as between the atoms. Most metals' empty p shells aren't projected on, so their neighbours' counts and shares take in part of that weight.", "These states are calculated without spin–orbit coupling, which would split Hf 5d, In 5p and Te 5p, and could mix or swap the make-up of the band edges.", "The remaining notes are on the crystal's structure and ground state.", "The ground state's two gaps alone don't show whether spin–orbit coupling has inverted the bands.", "r²SCAN+rVV10 puts Cu's and Ag's filled d levels too high, so such a compound's gap is typically 0.6 to 1.1 eV too narrow, and can close."], "structure": {"cell": {"a": 8.419, "b": 4.05, "c": 10.574, "beta": 111.02}, "sites": [["Cu", "2e", 0.0815, 0.25, 0.1034], ["In", "2e", 0.2885, 0.25, 0.8019], ["Hf", "2e", 0.7086, 0.25, 0.6734], ["Te", "2e", 0.0597, 0.25, 0.343], ["Te", "2e", 0.5587, 0.25, 0.3731], ["Te", "2e", 0.7513, 0.25, 0.948]], "relaxed_in": "r²SCAN+rVV10", "starting_structure": "a calculated one from the Alexandria database"}, "values": {"filled_shells": {"Cu 3d": {"electrons_per_atom": 9.8, "centre_eV": -3.0, "lower_mark_eV": -4.1, "upper_mark_eV": -1.8}, "In 5s": {"electrons_per_atom": 1.9, "centre_eV": -3.96, "lower_mark_eV": -6.3, "upper_mark_eV": -1.1}, "In 5p": {"electrons_per_atom": 1.1, "centre_eV": null, "lower_mark_eV": null, "upper_mark_eV": -1.7}, "Hf 5d": {"electrons_per_atom": 2.9, "centre_eV": null, "lower_mark_eV": null, "upper_mark_eV": -1.2}, "Te 5s": {"electrons_per_atom": 1.7, "centre_eV": -11.7, "lower_mark_eV": -12.4, "upper_mark_eV": -8.4}, "Te 5p": {"electrons_per_atom": 4.5, "centre_eV": -3.27, "lower_mark_eV": -5.5, "upper_mark_eV": -1.3}}, "shares_within_0.3_eV_of_the_valence_band_top_percent": {"Te 5p": 52, "Hf 5d": 18, "In 5s": 14, "Cu 3d": 9, "In 5p": 3, "Te 5s": 1, "the rest": 3}, "shares_within_0.3_eV_of_the_conduction_band_bottom_percent": {"Hf 5d": 59, "Te 5p": 15, "In 5p": 11, "Cu 3d": 3, "Te 5s": 2, "In 5s": 2, "the rest": 8}, "shares_of_the_highest_filled_state_percent": {"Te 5p": 53, "Hf 5d": 18, "In 5s": 16, "Cu 3d": 6, "In 5p": 2, "Te 5s": 1, "the rest": 4}, "shares_of_the_lowest_empty_state_percent": {"Hf 5d": 67, "Te 5p": 12, "In 5p": 7, "Te 5s": 3, "Cu 3d": 2, "In 5s": 2, "the rest": 7}}, "ground_state": {"method": "r²SCAN+rVV10", "program": "our DFT code", "energy_above_hull_meV_per_atom": 76, "magnetic_order": "none"}, "notes_on_the_results": {"notes": ["Part of In 5p lies far down, among the s bands, which pull its lower mark down to −11.9 eV, and can pull its centre too, which comes out at −5.09 eV, so neither is given as a value.", "Part of Hf 5d lies far down, among the s bands, which pull its lower mark down to −8.9 eV, and can pull its centre too, which comes out at −3.32 eV, so neither is given as a value.", "Energies are from the valence-band top, and states are counted down to −12 eV, or −17 for In 5s, In 5p, Hf 5d, Te 5s and Te 5p. A shell may have gaps between its marks, so its centre is a mean and needn't be a level. Weight in a distant band can pull a mark far out, and the centre too."]}, "run_times": {"this_property": ["Our DFT code, r²SCAN+rVV10 single point with density of states (12 atoms, 84 k-points, 588-point k-mesh for the density of states): 30 s on 16 vCPUs (AMD EPYC)."]}}